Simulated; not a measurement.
{"formula": "AgGaSiS4", "space_group": "I-4", "property": "point defect", "of": {"defect": "Si vacancy"}, "method": {"name": "HSE06 supercell at one k-point, with the atoms held where r²SCAN left them after a search in PBEsol, and corrected for its size", "program": "VASP 6.6.1, with our DFT code for the band gap and the permittivities, and pydefect 0.10.1 for the correction"}, "notes": ["Charges from +2 to −4 were calculated, in a supercell of 56 atoms whose images lie 11.5 Å apart. There, at one mean-value k-point, away from Γ, VASP relaxed 42 defect structures with PBEsol, and then, with r²SCAN, the best at each charge that the defect held. A relaxation stops, often at its first step in the second functional, once it is predicted to gain under 4 meV more in the first or 8 meV in the second, and that gain is counted. One that runs out of steps may have up to 50 meV left. The size correction (after Kumagai and Oba) uses a static permittivity of 8.1 to 8.2 by axis.", "The remaining notes are on the crystal's structure and ground state.", "r²SCAN puts Cu's and Ag's filled d levels too high, so such a compound's gap is typically 0.6 to 1.1 eV too narrow, and can close."], "caution": "Some of these results are doubtful; see the notes after them.", "values": {"host_band_gap_eV": 3.56, "stable_charges": [2, 0, -2, -4], "further_charges_may_be_stable": true, "transition_levels": [{"charges": "+2/0", "above_valence_band_eV": 0.68, "below_conduction_band_eV": 2.88}, {"charges": "0/-2", "above_valence_band_eV": 2.29, "below_conduction_band_eV": 1.26}, {"charges": "-2/-4", "above_valence_band_eV": 3.08, "below_conduction_band_eV": 0.48}]}, "structure": {"cell": {"a": 5.735, "c": 9.425}, "sites": [["Ag", "2a", 0, 0, 0], ["Ga", "2b", 0, 0, 0.5], ["Si", "2c", 0, 0.5, 0.25], ["S", "8g", 0.2093, 0.253, 0.3617]], "relaxed_in": "r²SCAN", "starting_structure": "a calculated one from the Alexandria database"}, "ground_state": {"method": "r²SCAN", "program": "our DFT code", "energy_above_hull_meV_per_atom": 0, "magnetic_order": "none"}, "notes_on_the_results": {"notes": ["VASP then ran HSE06 on seven of the defect's structures and on the perfect cell, with the atoms held. Those are the states that were stable in r²SCAN or might become so, and the hybrid hasn't tested any other charge. The valence-band top is the perfect cell's highest level, moved by r²SCAN's step from its k-point to the true top, and the gap of 3.6 eV is HSE06's by our DFT code.", "As the Fermi level rises through the gap, the defect's charge goes from +2 to 0, then −2, then −4. (+2/0) lies 0.68 eV above the valence-band top and 2.88 eV below the conduction-band bottom. It takes more than one electron at once (negative U), and there the charge +1 lies 0.34 eV higher. (0/−2) lies 2.29 eV above the valence-band top and 1.26 eV below the conduction-band bottom. It takes more than one electron at once (negative U), and there the charge −1 lies 0.25 eV higher. (−2/−4) lies 3.08 eV above the valence-band top and 0.48 eV below the conduction-band bottom. It takes more than one electron at once (negative U), and there the charge −3 lies 0.16 eV higher.", "Counting from the valence-band top, the study from r²SCAN's energies, in the same gap, has (+2/0) at 0.68 eV; (0/−2) at 2.14 eV; (−2/−4) at 2.94 eV.", "At a charge of −4, its 4 nearest S (at first 2.13 Å away) move about 0.25 Å outwards. At a charge of −2, its 4 nearest S (at first 2.13 Å away) move by up to 0.4 Å outwards and 0.6 Å inwards, and two S have formed a bond of 2.10 Å. At a charge of 0, its 4 nearest S (at first 2.13 Å away) move about 0.35 Å inwards, and 4 atoms have between them formed 2 S–S bonds of 2.09 Å. At a charge of +2, one S atom nearby moves 2.1 Å, into the empty site, and then has 3 S at 2.07 to 2.10 Å.", "At a charge of −2 or above, the vacancy's holes can bond the anions around it in many ways. So further starting structures brought those anions together, or moved one towards the empty site. The most promising new structures, if any, were also relaxed in r²SCAN, and count where it finds them clearly lower. A still lower one isn't ruled out. Not every starting structure settled in the search for a distortion that traps a hole at a charge of −4, so a lower state at a charge of −3 may have been missed.", "At a charge of +2 it has in effect become S on Si's site beside a vacancy of S. No barrier to that change was calculated, so a plain vacancy may persist, with other levels. Only the nearest neighbours are listed, so longer bonds may be left out.", "The study in r²SCAN has these doubts, which the hybrid hasn't tested. With the Fermi level at the conduction-band bottom, Ga on Si's site and a distant vacancy of Ga together cost 2.9 eV less, so there this vacancy may turn into such a pair.", "HSE06 often makes so wide a gap too narrow, by a few tenths of an eV or, in the widest, by over 2 eV, so levels may lie further from one edge or both than is given, and one just inside the true gap may be missed."], "on_the_method": {"known_error": "This sort of defect wasn't checked systematically, but donors' levels deeper than 0.1 eV were 0.3 eV from measured ones on average, and anion vacancies' 0.5 eV."}}, "run_times": {"this_property": ["Our DFT code, r²SCAN single point (7 atoms, 4×4×4 k-mesh): 6 s on 4 vCPUs (AMD EPYC).", "Our DFT code, HSE06 single point with band energies (7 atoms, 4×4×4 k-mesh, bands at 3 k-points): 27 s on 16 vCPUs (AMD EPYC).", "Our DFT code, r²SCAN single point with band energies (7 atoms, 5×5×5 k-mesh, bands at 4 k-points): 7 s on 4 vCPUs (AMD EPYC).", "Our DFT code, r²SCAN DFPT Γ-point phonons, permittivity and Born charges with their ground state (7 atoms, 4×4×4 k-mesh, further k-points of its own for the field's response): 15 s on 16 vCPUs (AMD EPYC).", "pydefect, finite-size charge corrections, 55 runs: 2 to 3 s each on 4 vCPUs, summing to 1.9 min.", "Its runs, timed or not, include those on the perfect crystal, and the semilocal search for the defect's structures."]}}